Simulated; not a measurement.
{"material": "I4/mcm Ta₂Si(101) on I4/mcm W₅Si₃(100)", "family": "joints between two conductors", "design": {"substrate": "W5Si3", "film": "Ta2Si", "fit": 1}, "method": "One abrupt interface between two stoichiometric slabs in vacuum, at 0 K, with the film strained to the substrate. Indices are on the axes of each space group's standard setting. Each crystal was relaxed beforehand in r²SCAN+rVV10 in VASP. The learned potential PET-MAD ranked its faces and endings, and with D3 chose the arrangement, and but for magnetic metals and some other magnets set the film's thinning and inner displacements and each slab's far face, which DFT holds as they are. r²SCAN+rVV10 in our DFT code (PAW, 480 eV, dipole correction) relaxed up to 6 Å on each side of the interface, and the same atoms of each slab alone, for up to three pairs of endings. The values are those of the pair with the highest work of separation less the cost of its two cuts, which is the potential's less what the bare slabs gain in DFT.", "check_against_measurements": {"summary": "The works were compared with published values for 30 pairs. The 6 pairs of solid elements, whose values rest on estimated surface energies, were 0.27 J/m² off (root mean square), but the 24 of a metal on a carbide, nitride or boride, mostly measured as liquid drops and then raised by 28% (the median by which the solid metals' calculated surface energies exceed their liquids' measured surface tensions), were 1.3 J/m² too high on average, and their differences hardly beat predicting none (1.15 against 1.26 J/m²). The work functions of 41 faces, nearly all of elements, were 0.31 eV off, and 0.11 eV too low on average. Works between other compounds, and the distance, are unchecked. About a fifth of the library was added after this comparison: most of its magnets, ordered alloys and semimetals, every crystal of over 24 atoms, and those with Pr, Nd or a noble gas.", "properties": {"work of separation": {"bar": "missed, with an error in a change of 1.18 J/m², against a bar of 0.45 and 1.44 for predicting no change", "least_change_taken_as_resolved": "1.45 J/m²"}, "contact potential": {"bar": "missed, with an error in a change of 0.41 eV, against a bar of 0.30 and 0.82 for predicting no change", "least_change_taken_as_resolved": "0.45 eV"}}}, "warnings": ["Nothing tests how far the two crystals would react in time, or whether this interface could be grown. Other faces, endings or oxygen contents can give very different values."], "substrate": {"formula": "W5Si3", "space_group": "I4/mcm", "lattice_lengths_A": [9.595, 9.595, 4.925], "face": "(100)", "cells_in_the_ending": 1, "outer_planes_before_relaxing": "W₂, Si₂ at 1.0 Å, W₂ at 1.9 Å, W₂Si₂ at 2.7 Å", "on_the_relaxed_bare_face": "each element's outermost atom lies at a depth of 0.0 Å for W and 0.5 Å for Si", "bare_work_function_eV": 4.41}, "film": {"formula": "Ta2Si", "space_group": "I4/mcm", "lattice_lengths_A": [6.152, 6.152, 5.042], "face": "(101)", "cells_in_the_ending": 1, "outer_planes_before_relaxing": "Ta, Si at 0.3 Å, Ta at 0.7 Å, Ta at 1.9 Å", "on_the_relaxed_bare_face": "each element's outermost atom lies at a depth of 0.0 Å for Si and 0.1 Å for Ta", "note": "The lattice lengths are the unstrained crystal's, and the bare levels the strained film's.", "bare_work_function_eV": 4.04}, "fit": "4 cells of Ta₂Si(101) on 2 of W₅Si₃(100), with [1-1-1] along [001], in 94.5 Å² and 168 atoms; the film is strained by −1.4% and −2.1% in the plane and +1.3% along its normal", "values": {"work_of_separation_J_per_m2": 3.46, "shortest_distance_across_A": 2.5, "contact_potential_eV": -0.36}, "standard_errors": {}, "definitions": {"work_of_separation_J_per_m2": "The energy to part the interface into two relaxed slabs, with the film still strained.", "shortest_distance_across_A": "The shortest distance between an atom of the substrate and one of the film.", "contact_potential_eV": "The film's work function less the substrate's, on the bare faces that join."}, "search": ["the learned potential PET-MAD, with D3's dispersion, relaxed 32 placings, and has a work of separation of 3.64 J/m² for this one", "W₅Si₃ ends, before relaxing and in one cell of its face, in W₂, Si₂ at 1.0 Å, W₂ at 1.9 Å, W₂Si₂ at 2.7 Å", "Ta₂Si ends, before relaxing and in one cell of its face, in Ta, Si at 0.3 Å, Ta at 0.7 Å, Ta at 1.9 Å"], "other_endings": [], "bonding": "shortest distance across 2.50 Å (Si–W, the film's atom first); contacts within 1.17 times their covalent radii and 0.7 Å of both atoms' shortest: Si–W 4.2 per nm² at 2.50–2.70 Å, Si–Si 1.1 per nm² at 2.52 Å, Ta–W 14.8 per nm² at 2.54–3.15 Å, Ta–Si 5.3 per nm² at 2.54–3.04 Å", "structure": {"cell_A": [[4.925, 0.0, 0.0], [0.0, 19.191, 0.0], [0.0, 0.0, 40.32]], "symbols": "W W Si Si W W W W Si Si W W Si Si W W W W Si Si W W W W Si Si W W Si Si W W W W Si Si W W W W Si Si W W Si Si W W W W Si Si W W W W Si Si W W Si Si W W W W Si Si W W W W Si Si W W Si Si W W W W Si Si W W W W Si Si W W Si Si W W Ta Si Ta Ta Si Ta Ta Si Ta Ta Si Ta Ta Si Ta Ta Si Ta Ta Si Ta Ta Si Ta Ta Si Ta Ta Si Ta Ta Si Ta Ta Si Ta Ta Si Ta Ta Si Ta Ta Si Ta Ta Si Ta Ta Si Ta Ta Si Ta Ta Si Ta Ta Si Ta Ta Si Ta Ta Si Ta Ta Si Ta Ta Si Ta", "substrate_atoms": 96, "positions_from_the_learned_potential_A": [[0.0, 4.18, 7.13], [2.47, 5.42, 7.12], [2.46, 2.99, 7.77], [0.01, 6.6, 7.77], [2.46, 7.38, 8.8], [0.0, 2.22, 8.79], [1.23, 4.8, 9.51], [3.7, 4.8, 9.51], [1.23, 0.0, 9.15], [3.69, 0.0, 9.15], [2.46, 2.12, 10.16], [0.0, 7.48, 10.16], [2.47, 6.44, 11.1], [0.0, 3.16, 11.1], [2.46, 8.93, 11.51], [4.92, 0.66, 11.51], [0.0, 5.54, 12.1], [2.46, 4.06, 12.11], [4.93, 7.99, 12.62], [2.46, 1.61, 12.62], [4.93, 2.65, 13.51], [2.46, 6.94, 13.51], [3.69, 0.0, 14.23], [1.23, 0.0, 14.23], [3.69, 4.8, 14.23], [1.23, 4.8, 14.23], [4.93, 6.94, 14.96], [2.46, 2.65, 14.96], [0.0, 1.61, 15.78], [2.46, 7.99, 15.9], [4.92, 4.07, 16.35], [2.46, 5.55, 16.37], [2.45, 0.69, 16.89], [0.01, 8.94, 17.03], [2.46, 3.2, 17.35], [4.92, 6.46, 17.42], [2.46, 7.46, 18.45], [4.91, 2.1, 18.17], [1.2, 4.79, 18.98], [3.68, 4.8, 18.99], [1.22, 19.18, 19.19], [3.69, 19.18, 19.19], [2.44, 2.08, 19.53], [0.02, 7.34, 19.82], [2.46, 6.5, 20.9], [4.9, 2.76, 20.58], [4.91, 4.98, 21.72], [2.42, 3.89, 21.21], [0.0, 13.77, 7.13], [2.47, 15.02, 7.12], [2.46, 12.59, 7.77], [0.01, 16.2, 7.77], [2.46, 16.98, 8.8], [0.0, 11.81, 8.79], [1.23, 14.39, 9.51], [3.7, 14.39, 9.51], [1.23, 9.6, 9.15], [3.69, 9.6, 9.15], [2.46, 11.72, 10.16], [0.0, 17.07, 10.16], [2.47, 16.03, 11.1], [0.0, 12.76, 11.1], [2.46, 18.53, 11.51], [4.92, 10.26, 11.51], [0.0, 15.13, 12.1], [2.46, 13.66, 12.11], [4.93, 17.58, 12.62], [2.46, 11.21, 12.62], [4.93, 12.25, 13.51], [2.46, 16.54, 13.51], [3.69, 9.6, 14.23], [1.23, 9.6, 14.23], [3.69, 14.39, 14.23], [1.23, 14.39, 14.23], [4.93, 16.54, 14.96], [2.46, 12.25, 14.96], [0.01, 11.19, 15.9], [2.46, 17.59, 15.77], [0.0, 13.62, 16.36], [2.46, 15.1, 16.35], [2.48, 10.24, 17.03], [4.92, 18.5, 16.87], [2.47, 12.72, 17.44], [0.02, 15.96, 17.3], [2.46, 17.1, 18.14], [0.02, 11.74, 18.44], [1.24, 14.38, 18.97], [3.7, 14.4, 18.96], [1.26, 9.62, 19.38], [3.73, 9.58, 19.39], [2.58, 11.84, 19.86], [4.92, 17.08, 19.42], [2.46, 16.25, 20.44], [0.01, 12.94, 20.84], [0.01, 15.58, 21.34], [2.52, 13.98, 21.64], [3.47, 13.36, 33.11], [4.75, 17.38, 33.2], [1.16, 15.2, 32.56], [3.56, 15.79, 31.37], [4.88, 13.56, 30.99], [1.16, 17.67, 30.7], [1.17, 15.22, 29.41], [3.63, 14.5, 29.07], [3.7, 17.08, 28.71], [1.14, 17.68, 27.45], [2.42, 15.44, 27.1], [4.88, 14.71, 26.77], [3.68, 17.07, 25.5], [1.18, 16.37, 25.18], [2.45, 14.1, 24.83], [4.86, 14.63, 23.67], [0.03, 17.44, 23.02], [2.51, 16.51, 22.98], [4.7, 8.57, 33.11], [1.06, 12.58, 33.2], [2.39, 10.4, 32.56], [4.79, 10.99, 31.37], [1.19, 8.76, 30.99], [2.39, 12.87, 30.7], [2.4, 10.42, 29.41], [4.86, 9.7, 29.07], [0.0, 12.28, 28.71], [2.36, 12.87, 27.47], [3.65, 10.66, 27.12], [1.19, 9.94, 26.77], [4.89, 12.27, 25.47], [2.41, 11.57, 25.16], [3.73, 9.39, 24.85], [1.14, 9.96, 23.63], [1.17, 12.41, 23.06], [3.63, 11.65, 22.82], [1.01, 3.77, 33.11], [2.29, 7.79, 33.2], [3.63, 5.6, 32.56], [1.09, 6.19, 31.37], [2.42, 3.96, 30.99], [3.62, 8.07, 30.7], [3.63, 5.62, 29.41], [1.16, 4.9, 29.07], [1.23, 7.48, 28.71], [3.6, 8.08, 27.44], [4.9, 5.88, 27.08], [2.43, 5.18, 26.75], [1.26, 7.52, 25.45], [3.72, 6.83, 25.09], [0.07, 4.61, 24.77], [2.44, 5.27, 23.49], [2.54, 7.92, 23.08], [0.09, 7.42, 22.65], [2.24, 18.16, 33.11], [3.52, 2.99, 33.2], [4.86, 0.8, 32.56], [2.33, 1.39, 31.37], [3.65, 18.36, 30.99], [4.85, 3.27, 30.7], [4.86, 0.82, 29.41], [2.4, 0.11, 29.07], [2.46, 2.69, 28.71], [4.83, 3.3, 27.44], [1.2, 1.07, 27.09], [3.66, 0.36, 26.75], [2.45, 2.74, 25.46], [4.9, 2.02, 25.16], [1.26, 18.94, 24.79], [3.63, 0.4, 23.61], [3.77, 2.97, 23.11], [1.29, 2.13, 22.88]], "relaxed_positions_A": [[0.0, 4.18, 7.13], [2.47, 5.42, 7.12], [2.46, 2.99, 7.77], [0.01, 6.6, 7.77], [2.46, 7.38, 8.8], [0.0, 2.22, 8.79], [1.23, 4.8, 9.51], [3.7, 4.8, 9.51], [1.23, 0.0, 9.15], [3.69, 0.0, 9.15], [2.46, 2.12, 10.16], [0.0, 7.48, 10.16], [2.47, 6.44, 11.1], [0.0, 3.16, 11.1], [2.46, 8.93, 11.51], [4.92, 0.66, 11.51], [0.0, 5.54, 12.1], [2.46, 4.06, 12.11], [4.93, 7.99, 12.62], [2.46, 1.61, 12.62], [4.93, 2.65, 13.51], [2.46, 6.94, 13.51], [3.69, 0.0, 14.23], [1.23, 0.0, 14.23], [3.69, 4.8, 14.23], [1.23, 4.8, 14.23], [4.93, 6.94, 14.96], [2.46, 2.65, 14.96], [0.0, 1.63, 15.79], [2.46, 8.01, 15.9], [4.92, 4.09, 16.37], [2.45, 5.59, 16.39], [2.46, 0.68, 16.87], [0.0, 8.94, 17.02], [2.46, 3.22, 17.35], [4.91, 6.47, 17.44], [2.46, 7.45, 18.46], [4.9, 2.12, 18.19], [1.21, 4.79, 18.99], [3.68, 4.81, 19.01], [1.22, 19.19, 19.16], [3.69, 19.19, 19.18], [2.44, 2.08, 19.53], [0.02, 7.34, 19.87], [2.42, 6.49, 20.91], [4.92, 2.78, 20.61], [4.93, 4.98, 21.77], [2.45, 3.88, 21.22], [0.0, 13.77, 7.13], [2.47, 15.02, 7.12], [2.46, 12.59, 7.77], [0.01, 16.2, 7.77], [2.46, 16.98, 8.8], [0.0, 11.81, 8.79], [1.23, 14.39, 9.51], [3.7, 14.39, 9.51], [1.23, 9.6, 9.15], [3.69, 9.6, 9.15], [2.46, 11.72, 10.16], [0.0, 17.07, 10.16], [2.47, 16.03, 11.1], [0.0, 12.76, 11.1], [2.46, 18.53, 11.51], [4.92, 10.26, 11.51], [0.0, 15.13, 12.1], [2.46, 13.66, 12.11], [4.93, 17.58, 12.62], [2.46, 11.21, 12.62], [4.93, 12.25, 13.51], [2.46, 16.54, 13.51], [3.69, 9.6, 14.23], [1.23, 9.6, 14.23], [3.69, 14.39, 14.23], [1.23, 14.39, 14.23], [4.93, 16.54, 14.96], [2.46, 12.25, 14.96], [0.0, 11.17, 15.9], [2.46, 17.57, 15.77], [-0.0, 13.57, 16.39], [2.46, 15.08, 16.36], [2.48, 10.25, 17.03], [4.92, 18.51, 16.86], [2.46, 12.71, 17.46], [-0.0, 15.94, 17.29], [2.46, 17.09, 18.14], [0.01, 11.76, 18.46], [1.24, 14.41, 18.99], [3.68, 14.41, 18.99], [1.25, 9.61, 19.42], [3.72, 9.59, 19.45], [2.55, 11.84, 19.92], [4.92, 17.09, 19.42], [2.43, 16.25, 20.45], [0.01, 12.94, 20.88], [-0.04, 15.59, 21.34], [2.51, 13.97, 21.66], [3.53, 13.32, 33.19], [4.8, 17.34, 33.28], [1.22, 15.16, 32.64], [3.61, 15.75, 31.45], [4.93, 13.52, 31.07], [1.21, 17.63, 30.78], [1.22, 15.18, 29.49], [3.68, 14.46, 29.15], [3.75, 17.04, 28.79], [1.21, 17.66, 27.48], [2.46, 15.43, 27.16], [4.92, 14.71, 26.86], [3.67, 17.04, 25.53], [1.17, 16.35, 25.2], [2.43, 14.1, 24.89], [4.86, 14.59, 23.68], [0.0, 17.38, 23.13], [2.48, 16.51, 22.98], [4.76, 8.53, 33.19], [1.11, 12.54, 33.28], [2.45, 10.36, 32.64], [4.84, 10.95, 31.45], [1.24, 8.72, 31.07], [2.44, 12.83, 30.78], [2.45, 10.38, 29.49], [4.91, 9.66, 29.15], [0.05, 12.24, 28.79], [2.43, 12.86, 27.49], [3.7, 10.65, 27.17], [1.23, 9.92, 26.86], [4.91, 12.25, 25.48], [2.43, 11.55, 25.2], [3.76, 9.38, 24.89], [1.18, 9.95, 23.64], [1.17, 12.38, 23.04], [3.62, 11.66, 22.87], [1.06, 3.73, 33.19], [2.34, 7.75, 33.28], [3.68, 5.56, 32.64], [1.15, 6.15, 31.45], [2.47, 3.92, 31.07], [3.68, 8.03, 30.78], [3.69, 5.58, 29.49], [1.22, 4.86, 29.15], [1.29, 7.44, 28.79], [3.69, 8.07, 27.47], [4.96, 5.86, 27.15], [2.49, 5.17, 26.84], [1.3, 7.47, 25.48], [3.76, 6.81, 25.13], [0.09, 4.6, 24.83], [2.45, 5.28, 23.53], [2.57, 7.92, 23.1], [0.12, 7.39, 22.7], [2.29, 18.12, 33.19], [3.57, 2.95, 33.28], [4.91, 0.76, 32.64], [2.38, 1.35, 31.45], [3.7, 18.32, 31.07], [4.91, 3.23, 30.78], [4.92, 0.78, 29.49], [2.45, 0.07, 29.15], [2.52, 2.65, 28.79], [4.91, 3.28, 27.48], [1.25, 1.06, 27.15], [3.7, 0.34, 26.83], [2.47, 2.71, 25.5], [4.92, 2.0, 25.2], [1.27, 18.93, 24.83], [3.65, 0.42, 23.6], [3.77, 2.98, 23.16], [1.28, 2.16, 22.93]], "largest_force_eV_per_A": 0.032}, "run_times": ["structure search with the learned potential PET-MAD and D3 (168 atoms): 221 s on 16 vCPUs (Intel Xeon).", "r²SCAN+rVV10 relaxation of a slab in our DFT code, 3 runs (72 to 168 atoms): 147 to 1,185 s each on 16 vCPUs (Intel Xeon).", "r²SCAN+rVV10 single point of a slab in our DFT code (168 atoms): 330 s on 60 vCPUs (Intel Xeon).", "r²SCAN+rVV10 single point of a slab in our DFT code, 2 runs (72 to 96 atoms): 89 to 130 s each on 16 vCPUs (Intel Xeon)."]}